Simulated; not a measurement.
{"formula": "CsYHgSe3", "space_group": "Cmcm", "property": "quasiparticle band gap", "method": {"name": "G₀W₀ from r²SCAN, without phonons or spin–orbit coupling, but for the values that name the coupling", "program": "dft", "known_error": "In our tests on 16 semiconductors with heavy atoms, none an oxide, G₀W₀ from r²SCAN missed the measured band gap by 0.2 eV on average without spin–orbit coupling, and by 0.13 with it."}, "notes": ["For the gap with spin–orbit coupling, each band edge is moved as the coupling moves it in r²SCAN.", "Excitons absorb light below this gap: by some tens of meV in a covalent semiconductor, by up to several tenths of an eV in an oxide, and by 1 to 4 eV where molecular ions or separate groups, such as NO₂⁻ or VO₄³⁻, hold them.", "The DFT code gives the quasiparticle levels, and our own scripts extrapolate them in plane waves and k-points and interpolate them onto a denser mesh of k-points."], "structure": {"cell": {"a": 4.237, "b": 15.836, "c": 11.044}, "sites": [["Cs", "4c", 0, 0.2563, 0.25], ["Y", "4a", 0, 0, 0], ["Hg", "4c", 0, 0.549, 0.25], ["Se", "4c", 0, 0.9401, 0.25], ["Se", "8f", 0, 0.3777, 0.5401]], "relaxed_in": "r²SCAN+rVV10", "starting_structure": "a measured one from the Crystallography Open Database"}, "values": {"band_gap_eV": 2.83, "gap_type": "direct", "valence_top_at": "Γ", "conduction_bottom_at": "Γ", "least_direct_gap_eV": 2.83, "numerical_error_eV": 0.06, "quasiparticle_weight_at_valence_top": 0.77, "quasiparticle_weight_at_conduction_bottom": 0.8, "gap_between_the_same_states_in_r²SCAN_eV": 1.88, "gap_between_the_same_states_with_bare_exchange_eV": 7.7, "band_gap_with_spin_orbit_eV": 2.74, "least_direct_gap_with_spin_orbit_eV": 2.74}, "measured": ["The measured band gap is 2.54 eV, for light travelling along the 11.0 Å axis, at an unstated temperature, by optical absorption, on a single crystal, taken here to be of the form with space group Cmcm (Mitchell et al., Inorganic Chemistry, 2003).", "A measured gap includes the effects of vibrations and of spin–orbit coupling, which usually narrow it, and an optical one is lower again by the exciton's binding. Where the gap is indirect, a value that isn't said to be direct or indirect may be the lowest direct gap.", "Measured: band gap 2.54 eV (orthorhombic, single crystal, (001) face, measured on (001) crystal face)."], "ground_state": {"method": "r²SCAN+rVV10", "program": "dft", "energy_above_hull_meV_per_atom": 0, "band_gap_eV": 1.84, "band_gap_with_spin_orbit_eV": 1.76, "magnetic_order": "none"}, "notes_on_the_results": {"notes": ["G₀W₀ starts from r²SCAN without rVV10, whose gap on this structure is 1.88 eV.", "On 20 k-points, with the screening and the empty bands cut off at 100 eV, G₀W₀'s gap is an unconverged 2.70 eV. Extrapolating the mesh, from 10 and 20 points, changes that by +0.03 eV. Extrapolating the basis, by runs with harder PAW files and cutoffs of up to 260 eV on a coarser mesh, and by a remainder that is fitted to higher cutoffs in small cells, changes it by +0.10 eV. The numerical error is about ±0.06 eV, mostly from the basis."]}, "run_times": {"this_property": ["G₀W₀@r²SCAN quasiparticle energies with their ground state, 3 runs (12 atoms): from 35 s (4 k-points, 929 bands, 100 eV screening cutoff) to 75 s (4 k-points, 993 bands, 105 eV screening cutoff) on 4 vCPUs (AMD EPYC), summing to 2.9 min.", "G₀W₀@r²SCAN quasiparticle energies with their ground state, 2 runs (12 atoms): 28 s (20 k-points, 929 bands, 100 eV screening cutoff) and 49 s (4 k-points, 1,871 bands, 165 eV screening cutoff) on 16 vCPUs (AMD EPYC).", "G₀W₀@r²SCAN quasiparticle energies with their ground state (12 atoms, 4 k-points, 3,615 bands, 260 eV screening cutoff): 97 s on 60 vCPUs (AMD EPYC).", "r²SCAN+rVV10 single point with band energies (12 atoms, 24 k-points, bands at 8 k-points): 10 s on 4 vCPUs (AMD EPYC).", "r²SCAN single point, 2 runs (12 atoms): 8 s (24 k-points) and 15 s (120 k-points) on 4 vCPUs (AMD EPYC).", "r²SCAN single point with band energies (12 atoms, 24 k-points, bands at 49 k-points): 21 s on 16 vCPUs (Intel Xeon).", "r²SCAN single point with band energies (12 atoms, 24 k-points, bands at 4 k-points): 8 s on 4 vCPUs (AMD EPYC).", "r²SCAN+SOC single point with band energies (12 atoms, 24 k-points, with a search for the band edges over many further k-points): 21 s on 16 vCPUs (Intel Xeon).", "Together these used 2.4 vCPU-hours."]}}